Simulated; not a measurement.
{"material": "amorphous SiO₂/largely crystalline HfO₂ with an oxide layer of 50% Dy and 50% Mg", "family": "dipole layers between amorphous silica and largely crystalline hafnia", "design": {"dopant": "Mg", "codopant": "Dy", "share": 50}, "added_cations_1e14_per_cm2": {"Dy": 3.63, "Mg": 3.63}, "method": "Learned potentials made this structure. NEP89 quenched the two films, and PET-MAD relaxed them, and then, with every mass set to 25 u, melted the middle of the stack at 5000 K, held it at 3200 K for 4.5 ps, cooled it to 1400 K in 9 ps and then to 100 K, and relaxed it. r²SCAN in our DFT code at 500 eV (PAW, Γ point, dipole correction) then relaxed it for up to 12 steps, towards 0.12 eV/Å. Atoms tagged 0 stayed where the potentials put them, and those tagged 2 moved as one body. The undoped stacks' and crystalline oxides' values were calculated beforehand in our DFT code, with the same PAW files. A threshold shift is the vacuum step of a blank, which is the same stack with a layer of HfO₂, less this stack's. The learned potential is poor for open 4f shells, so it melted Y in place of Dy, and only the DFT relaxation tells the two apart. There Dy is trivalent, with its 4f electrons held in the core, so their levels are left out of the gap.", "check_against_measurements": "This method missed its check: for six elements, differences between mean shifts were 0.32 V off, where 0.25 was allowed and predicting no change gives 0.44. That supports a large change's direction, and not its size. The other quantities are unchecked. Measured with Dy alone, in other stacks: about −0.25 V from a 1 nm cap, of which an unknown share reached the interface (Van Elshocht et al., Journal of Vacuum Science and Technology B 27, 209, 2009).", "limits": "There is no silicon channel, gate metal or fixed charge, and the layer was put at the interface by hand. The potentials have no explicit long-range electrostatics. PET-MAD's energies favour large dipoles more than r²SCAN's do, so it probably exaggerates differences between layers. The slab's free faces can set its gap. The melt's height is fixed by an assumed volume for each oxide, which the added thickness mostly repeats.", "note": "This is one small glass. Its step scatters from glass to glass by 0.6 to 1.2 V, depending on the layer, so only the mean of many is a prediction. A state's shares are as our DFT code divides it among the atoms, and another division would give other shares.", "caution": "Some of these results are doubtful; see the notes after them.", "zero_of_the_shifts": "The blank only adds HfO₂ to HfO₂, which should shift nothing, yet its vacuum step lies 0.26 ± 0.05 V from that of the stack with no layer, for an unknown cause. So the zero of these shifts is unsure by about that much, and those from the blank were mostly more negative than the measured ones.", "threshold_shift_of_all_cells_V": {"mean": -0.388, "standard_error": 0.078, "cells": 128, "mean_from_the_stack_with_no_layer": -0.124}, "r2SCAN": {"vacuum_step_hafnia_less_silica_eV": -2.033, "slab_gap_eV": 3.768, "highest_filled_state_shares": {"O": 0.94, "Si": 0.04, "Hf": 0.0, "Mg": 0.0, "Dy": 0.02}, "lowest_empty_state_shares": {"O": 0.4, "Si": 0.0, "Hf": 0.59, "Mg": 0.0, "Dy": 0.0}, "threshold_shift_V": 0.571, "largest_force_left_eV_per_angstrom": 0.086, "dopants": {"Dy": {"effective_coordination_number": 4.92, "oxygen_bond_angstrom": 2.214, "share_of_its_oxygens_on_Si": 0.67, "share_of_its_oxygens_on_Hf": 0.44}, "Mg": {"effective_coordination_number": 4.12, "oxygen_bond_angstrom": 2.026, "share_of_its_oxygens_on_Si": 0.64, "share_of_its_oxygens_on_Hf": 0.36}}, "Si_O_Si_bridges": 39, "oxygens_on_one_Si": 18, "O_O_bonds": 0}, "structure_from_the_learned_potentials": {"cell_angstrom": [10.5, 10.5, 29.0], "elements": "O Si O O O O O O O O O O O Si Si Si O O Si Si O O O O Si Si O Si Si O Si O Si O O O O Si O Si Si O O O Si O O O O O Si O O O O O O O Si O Si O Si O O Si Si Si Si O O O Hf O O Hf Hf O O O O O O O O O O O O Hf O O O Hf O Hf O O O O O O Hf O Hf O O Hf Hf Hf O O Hf O O O Hf Hf O O O O Hf O Hf Hf O Hf O Hf O Hf O O Hf Hf O O O Hf O O O Hf Mg O Dy O Mg Dy O O O Mg O Dy O O Dy O Mg O", "tags": "011001110001000011001101111100011001001110000010100101100001111000110011111211222221112122211112112122211122112122221122112121221122211222111212111111111111111111", "positions_angstrom": [[9.02, 7.674, 6.314], [2.47, 1.612, 15.407], [3.947, 7.409, 10.27], [6.569, 7.898, 8.924], [5.704, 0.952, 7.966], [3.811, 8.411, 16.319], [1.844, 2.656, 14.327], [2.712, 1.857, 9.739], [7.184, 9.766, 6.377], [5.627, 4.313, 5.748], [6.888, 3.154, 7.633], [1.44, 3.287, 11.564], [9.786, 10.264, 6.274], [10.114, 6.482, 6.652], [3.222, 9.884, 6.595], [6.782, 3.162, 6.005], [0.101, 8.361, 12.302], [4.108, 6.684, 12.717], [4.653, 4.762, 7.014], [9.652, 3.538, 6.289], [6.006, 6.217, 10.818], [1.769, 6.598, 11.255], [3.261, 10.345, 8.147], [5.921, 2.575, 10.024], [7.657, 4.056, 13.513], [2.75, 6.329, 9.96], [1.768, 9.96, 10.514], [2.489, 7.009, 12.724], [9.175, 4.836, 8.911], [6.327, 1.685, 5.514], [5.993, 0.391, 6.442], [7.261, 9.982, 10.453], [5.368, 8.806, 16.056], [0.166, 2.249, 6.147], [3.303, 5.57, 6.59], [1.688, 6.154, 13.776], [5.41, 5.811, 7.98], [2.508, 6.942, 7.006], [7.963, 9.872, 13.048], [5.602, 2.428, 11.613], [7.839, 8.688, 9.632], [2.224, 7.022, 8.599], [3.272, 8.268, 6.514], [9.987, 6.098, 8.244], [8.67, 9.215, 6.805], [1.891, 0.118, 5.973], [8.582, 7.687, 10.604], [4.352, 3.371, 7.851], [5.759, 0.845, 12.159], [10.084, 5.055, 5.842], [0.534, 0.724, 6.677], [9.789, 4.61, 10.366], [1.067, 7.062, 6.295], [5.579, 8.757, 12.067], [6.567, 3.417, 12.48], [8.748, 9.251, 8.426], [8.274, 3.358, 5.433], [9.363, 3.619, 7.872], [5.638, 2.512, 8.439], [4.056, 2.906, 11.731], [6.794, 9.988, 12.003], [6.95, 4.459, 15.004], [2.774, 3.2, 10.717], [4.597, 10.316, 5.874], [0.81, 0.624, 8.306], [6.348, 6.304, 9.18], [1.219, 9.481, 11.997], [5.016, 7.304, 11.497], [2.168, 0.381, 9.196], [7.698, 5.417, 9.175], [3.641, 2.511, 16.1], [3.035, 4.706, 9.967], [10.471, 7.725, 17.234], [7.081, 8.917, 19.878], [7.283, 6.233, 19.661], [1.969, 0.831, 23.134], [1.911, 9.978, 19.448], [0.481, 6.083, 16.237], [3.718, 7.23, 23.566], [3.718, 10.037, 23.507], [7.217, 10.039, 23.514], [7.22, 1.98, 23.565], [3.719, 4.787, 23.512], [8.931, 1.324, 17.867], [7.184, 3.705, 19.939], [3.441, 6.113, 19.36], [8.958, 4.834, 21.558], [1.742, 8.647, 17.876], [8.967, 7.555, 21.751], [8.968, 0.833, 23.137], [5.467, 10.082, 21.553], [5.607, 1.437, 18.005], [5.62, 4.022, 17.79], [5.481, 10.346, 19.388], [0.161, 8.982, 19.993], [1.969, 6.082, 23.139], [0.137, 8.823, 15.576], [6.402, 7.478, 15.975], [8.957, 10.083, 21.552], [0.472, 0.878, 19.229], [7.216, 4.79, 23.52], [5.467, 4.834, 21.558], [5.47, 0.832, 23.138], [5.435, 6.614, 18.039], [5.384, 5.193, 19.509], [3.818, 8.953, 19.821], [3.718, 1.978, 23.564], [0.219, 3.418, 22.039], [0.193, 2.45, 17.802], [1.83, 4.98, 19.483], [1.966, 4.829, 21.556], [0.143, 3.418, 16.074], [3.72, 8.668, 22.036], [1.969, 2.303, 21.747], [5.469, 7.555, 21.753], [1.966, 10.078, 21.551], [5.697, 5.529, 16.231], [9.002, 5.159, 19.381], [0.216, 10.037, 23.504], [0.219, 7.23, 23.564], [1.493, 1.132, 16.673], [3.45, 0.865, 19.092], [0.219, 8.667, 22.035], [7.299, 0.914, 19.77], [7.218, 3.423, 22.041], [9.115, 10.338, 19.404], [7.22, 7.231, 23.567], [3.719, 3.419, 22.038], [0.098, 3.653, 19.815], [7.301, 2.415, 18.416], [0.22, 1.978, 23.564], [8.967, 6.084, 23.142], [5.471, 2.305, 21.753], [8.64, 6.432, 17.45], [7.217, 7.732, 18.201], [5.47, 6.083, 23.142], [8.969, 2.307, 21.75], [0.217, 4.788, 23.51], [5.842, 9.288, 17.633], [3.888, 2.554, 18.089], [3.884, 3.642, 19.883], [1.968, 7.552, 21.749], [2.04, 3.67, 17.964], [7.218, 8.672, 22.039], [9.679, 9.371, 13.811], [0.273, 6.193, 19.08], [9.18, 4.89, 15.819], [8.773, 3.856, 17.834], [2.058, 9.439, 15.973], [0.222, 2.341, 12.949], [5.578, 9.774, 14.851], [0.591, 0.221, 12.837], [2.89, 0.23, 14.706], [4.244, 9.948, 13.521], [8.907, 8.953, 17.947], [1.999, 4.683, 15.407], [8.486, 5.432, 13.222], [8.843, 3.013, 13.86], [9.772, 6.344, 11.652], [3.93, 5.468, 15.74], [3.642, 7.694, 18.184], [2.563, 8.722, 12.739]]}, "structure_after_r2SCAN": {"cell_angstrom": [10.5, 10.5, 29.0], "elements": "O Si O O O O O O O O O O O Si Si Si O O Si Si O O O O Si Si O Si Si O Si O Si O O O O Si O Si Si O O O Si O O O O O Si O O O O O O O Si O Si O Si O O Si Si Si Si O O O Hf O O Hf Hf O O O O O O O O O O O O Hf O O O Hf O Hf O O O O O O Hf O Hf O O Hf Hf Hf O O Hf O O O Hf Hf O O O O Hf O Hf Hf O Hf O Hf O Hf O O Hf Hf O O O Hf O O O Hf Mg O Dy O Mg Dy O O O Mg O Dy O O Dy O Mg O", "tags": "011001110001000011001101111100011001001110000010100101100001111000110011111211222221112122211112112122211122112122221122112121221122211222111212111111111111111111", "positions_angstrom": [[9.02, 7.674, 6.314], [2.229, 1.747, 15.136], [3.94, 7.448, 10.238], [6.569, 7.898, 8.924], [5.704, 0.952, 7.966], [3.664, 8.555, 15.995], [1.525, 2.739, 14.069], [2.727, 1.856, 9.71], [7.184, 9.766, 6.377], [5.627, 4.313, 5.748], [6.888, 3.154, 7.633], [1.378, 3.367, 11.39], [9.786, 10.264, 6.274], [10.114, 6.482, 6.652], [3.222, 9.884, 6.595], [6.782, 3.162, 6.005], [0.044, 8.416, 12.221], [4.035, 6.732, 12.68], [4.653, 4.762, 7.014], [9.652, 3.538, 6.289], [5.967, 6.213, 10.812], [1.747, 6.64, 11.185], [3.261, 10.345, 8.147], [5.89, 2.593, 10.013], [7.535, 4.176, 13.375], [2.767, 6.342, 9.938], [1.777, 9.963, 10.49], [2.419, 7.074, 12.66], [9.175, 4.836, 8.911], [6.327, 1.685, 5.514], [5.993, 0.391, 6.442], [7.2, 10.026, 10.393], [5.218, 8.972, 15.777], [0.166, 2.249, 6.147], [3.303, 5.57, 6.59], [1.516, 6.229, 13.638], [5.41, 5.811, 7.98], [2.508, 6.942, 7.006], [7.879, 10.009, 12.97], [5.506, 2.456, 11.573], [7.81, 8.717, 9.622], [2.224, 7.022, 8.599], [3.272, 8.268, 6.514], [9.987, 6.098, 8.244], [8.67, 9.215, 6.805], [1.891, 0.118, 5.973], [8.526, 7.729, 10.626], [4.352, 3.371, 7.851], [5.626, 0.864, 12.078], [10.084, 5.055, 5.842], [0.534, 0.724, 6.677], [9.737, 4.586, 10.387], [1.067, 7.062, 6.295], [5.544, 8.777, 12.01], [6.459, 3.471, 12.393], [8.748, 9.251, 8.426], [8.274, 3.358, 5.433], [9.363, 3.619, 7.872], [5.638, 2.512, 8.439], [3.971, 2.93, 11.711], [6.704, 10.032, 11.934], [6.79, 4.586, 14.826], [2.748, 3.232, 10.638], [4.597, 10.316, 5.874], [0.81, 0.624, 8.306], [6.348, 6.304, 9.18], [1.153, 9.537, 11.942], [4.985, 7.324, 11.47], [2.168, 0.381, 9.196], [7.698, 5.417, 9.175], [3.376, 2.731, 15.774], [3.076, 4.734, 9.922], [10.308, 7.872, 17.04], [6.896, 9.094, 19.571], [7.064, 6.397, 19.378], [1.752, 0.991, 22.806], [1.706, 10.152, 19.126], [0.353, 6.212, 16.096], [3.5, 7.39, 23.238], [3.5, 10.197, 23.178], [6.999, 10.199, 23.186], [7.002, 2.14, 23.237], [3.501, 4.947, 23.184], [8.72, 1.48, 17.571], [6.961, 3.858, 19.614], [3.234, 6.276, 19.052], [8.741, 4.994, 21.23], [1.603, 8.788, 17.592], [8.75, 7.715, 21.422], [8.75, 0.993, 22.808], [5.249, 10.242, 21.225], [5.376, 1.594, 17.668], [5.386, 4.181, 17.485], [5.256, 10.525, 19.069], [-0.051, 9.125, 19.645], [1.751, 6.242, 22.811], [-0.004, 8.931, 15.364], [6.242, 7.642, 15.691], [8.74, 10.243, 21.224], [0.244, 1.034, 18.967], [6.999, 4.95, 23.192], [5.25, 4.994, 21.229], [5.252, 0.992, 22.81], [5.241, 6.781, 17.747], [5.174, 5.349, 19.194], [3.613, 9.119, 19.509], [3.501, 2.138, 23.236], [0.002, 3.578, 21.71], [-0.027, 2.605, 17.555], [1.621, 5.159, 19.17], [1.748, 4.989, 21.228], [-0.06, 3.565, 15.856], [3.503, 8.828, 21.707], [1.752, 2.463, 21.419], [5.251, 7.715, 21.425], [1.748, 10.238, 21.223], [5.488, 5.699, 15.952], [8.773, 5.318, 19.079], [-0.001, 10.197, 23.176], [0.002, 7.39, 23.236], [1.322, 1.275, 16.454], [3.247, 1.038, 18.804], [0.002, 8.827, 21.706], [7.065, 1.091, 19.446], [7.001, 3.583, 21.713], [8.884, 10.497, 19.082], [7.002, 7.391, 23.239], [3.502, 3.579, 21.71], [-0.104, 3.81, 19.495], [7.074, 2.571, 18.078], [0.003, 2.138, 23.235], [8.75, 6.244, 22.814], [5.253, 2.465, 21.424], [8.467, 6.587, 17.209], [7.03, 7.891, 17.918], [5.252, 6.243, 22.814], [8.751, 2.467, 21.422], [-0.0, 4.948, 23.181], [5.649, 9.442, 17.357], [3.665, 2.717, 17.771], [3.665, 3.798, 19.565], [1.751, 7.712, 21.421], [1.842, 3.853, 17.658], [7.0, 8.832, 21.71], [9.58, 9.479, 13.66], [0.051, 6.365, 18.867], [9.032, 5.074, 15.576], [8.548, 4.016, 17.544], [1.915, 9.518, 15.662], [-0.005, 2.419, 12.604], [5.464, 9.999, 14.631], [0.474, 0.304, 12.692], [2.736, 0.382, 14.47], [4.134, 10.159, 13.308], [8.695, 9.121, 17.63], [1.82, 4.735, 15.227], [8.358, 5.573, 13.112], [8.744, 3.165, 13.705], [9.771, 6.39, 11.61], [3.719, 5.646, 15.512], [3.46, 7.852, 17.873], [2.486, 8.781, 12.704]]}, "notes_on_the_results": {"known_limit": "Where our DFT code holds a lanthanide's 4f shell in the core, it uses pslibrary's PAW files with an added f projector. That projector was set by agreement with VASP, so a repeat in VASP isn't wholly independent. "}, "run_times": ["melt and quench of 2 cells with the learned potential PET-MAD, 64 runs (162 atoms): 2,444 to 7,464 s each on 4 vCPUs (AMD EPYC, Intel Xeon).", "r²SCAN relaxation in our DFT code, 128 runs (162 atoms): 111 to 1,557 s each on 16 vCPUs (AMD EPYC, Intel Xeon).", "HSE06 single point in our DFT code, 4 runs (162 atoms): 434 to 1,188 s each on 16 vCPUs (AMD EPYC, Intel Xeon)."]}